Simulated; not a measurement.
{"formula": "Ti5Nb2O14", "space_group": "Cmmm", "property": "relaxed structure and formation energy", "method": {"name": "r²SCAN+U (U = 1.4 eV on Ti)", "program": "dft", "known_error": "On oxides and halides with a U in our tests, it missed measured formation enthalpies by 0.03 eV per atom and volumes by 1% on average. Its competing phases and elements may have used any of our builds. Put on one zero, their energies agreed within 0.13 meV per atom in nine of ten, but about one magnetic run in fifty ended in another state."}, "notes": ["A learned potential took the relaxation's first steps, and DFT finished it. No distortion of lower symmetry was looked for, except any that an order of spins or orbitals brings, so the crystal may be unstable against one.", "The hull is built from a list of measured and predicted phases of these elements, in the same method. Most of those were relaxed by a learned potential and then loosely by DFT, which in a few left the potential's cell as it was.", "The energies of the metals with a U, and of O₂, F₂ and Cl₂, each have a shift that is fitted to measured formation enthalpies.", "The states at the Fermi level are averaged over about 0.1 eV.", "A label such as Ti1 counts that element's sites, in the structure's order.", "The formation energy is relative to Ti's fitted energy, bcc Nb and O₂'s fitted energy.", "Our list of phases has no other structure of this formula, so none was compared.", "The relaxed crystal is itself among the listed phases, one from the Materials Project.", "r²SCAN+U can choose the wrong magnetic order, or give one to a crystal that really has none.", "A U can give moments to a compound with one d electron that really has none, as it does the metal SrVO₃, and VO₂, whose ions really pair."], "caution": "Some of these results are doubtful; see the notes after them.", "structure": {"cell": {"a": 6.574, "b": 6.636, "c": 21.087}, "sites": [["Ti", "2a", 0, 0, 0], ["Ti", "2c", 0.5, 0, 0.5], ["Ti", "4k", 0, 0, 0.1453], ["Ti", "4k", 0, 0, 0.2851], ["Ti", "4k", 0, 0, 0.4301], ["Ti", "4l", 0, 0.5, 0.2152], ["Nb", "4l", 0, 0.5, 0.0749], ["Nb", "4l", 0, 0.5, 0.3577], ["O", "4h", 0.1927, 0, 0.5], ["O", "4i", 0, 0.303, 0], ["O", "8n", 0, 0.2963, 0.1401], ["O", "8n", 0, 0.2982, 0.2883], ["O", "8n", 0, 0.2968, 0.4261], ["O", "8o", 0.1939, 0, 0.3574], ["O", "8o", 0.1942, 0, 0.0707], ["O", "8o", 0.1932, 0, 0.2147]], "relaxed_in": "r²SCAN+U (U = 1.4 eV on Ti)", "before_relaxation": {"source": "a calculated one from the Materials Project", "space_group": "Cmmm", "cell": {"a": 6.658, "b": 6.724, "c": 21.066}, "sites": [["Ti", "2a", 0, 0, 0], ["Ti", "2c", 0.5, 0, 0.5], ["Ti", "4k", 0, 0, 0.1455], ["Ti", "4k", 0, 0, 0.2846], ["Ti", "4k", 0, 0, 0.4303], ["Ti", "4l", 0, 0.5, 0.2155], ["Nb", "4l", 0, 0.5, 0.0739], ["Nb", "4l", 0, 0.5, 0.3574], ["O", "4h", 0.1949, 0, 0.5], ["O", "4i", 0, 0.2993, 0], ["O", "8n", 0, 0.3006, 0.144], ["O", "8n", 0, 0.3014, 0.2848], ["O", "8n", 0, 0.3019, 0.4296], ["O", "8o", 0.1931, 0, 0.3572], ["O", "8o", 0.1937, 0, 0.0713], ["O", "8o", 0.1953, 0, 0.2142]]}}, "values": {"formation_energy_eV_per_atom": -3.184, "energy_above_hull_meV_per_atom": 7, "band_gap_eV": 0.0, "states_at_fermi_level_per_eV_per_atom": 0.14, "unenhanced_sommerfeld_coefficient_mJ_per_K2_per_mol_of_atoms": 0.33, "density_g_per_cm3": 4.69, "volume_Å3_per_atom": 10.95, "magnetic_order": "ferrimagnetic", "kind_of_order_is_decided_in_this_method": true, "net_moment_μB_per_formula_unit": 1.0, "dimensions_of_bonding": 3, "is_polar": false, "nearest_neighbours_Å": {"Nb–O": 1.93, "Ti–O": 1.94}, "neighbours": {"Ti1, Ti3, Ti4 and Ti5": "6 O at 1.94 to 2.03 Å [TiO₆ octahedron, angles 78 to 100°]", "Ti2 and Ti6": "6 O at 2.02 to 2.08 Å [TiO₆ octahedron, angles 81 to 99°]", "Nb1 and Nb2": "6 O at 1.93 to 2.05 Å [NbO₆ octahedron, angles 79 to 96°]", "O1 and O8": "3 Ti at 1.94 to 2.02 Å", "O2": "1 Ti at 2.01 Å and 2 Nb at 2.05 Å", "O3, O4 and O5": "1 Nb at 1.93 to 1.98 Å and 2 Ti at 1.97 to 2.08 Å", "O6 and O7": "2 Ti at 1.96 to 2.03 Å and 1 Nb at 2.01 Å"}, "shortest_distances_of_other_pairs_Å": {"Ti–Ti": 2.95, "Ti–Nb": 2.96, "Nb–Nb": 3.16}, "lowest_mixture_of_other_formulas": [{"formula": "TiNbO4", "space_group": "C2/m", "share_of_atoms": 0.571, "formation_energy_eV_per_atom": -3.109, "structure_is_from": "Alexandria"}, {"formula": "TiO2", "space_group": "I4_1/amd", "share_of_atoms": 0.429, "formation_energy_eV_per_atom": -3.301, "structure_is_from": "the Materials Project"}], "energy_above_that_mixture_meV_per_atom": 7}, "notes_on_the_results": {"notes": ["Through its 6 O, Ti1 shares edges with 2 Ti, and corners with 8 Nb. Through their 6 O, Ti2 and Ti6 each share edges with 2 Nb, and corners with 8 Ti (Ti–O–Ti 127 to 131°). Through their 6 O, Ti3 to Ti5 each share edges with 2 Ti, and corners with 4 Ti (Ti–O–Ti 127 to 131°) and 4 Nb. Through its 6 O, Nb1 shares edges with 1 Ti and 1 Nb, and corners with 8 Ti. Through its 6 O, Nb2 shares edges with 2 Ti, and corners with 8 Ti.", "The TiO₂ in the mixture lies 8 meV per atom below its usual form, which is in space group P4_2/mnm (COD 9001681).", "Occupations of the d shells' natural orbitals, out of 1 for each spin, with U = 1.4 eV on Ti: Ti1, majority 0.29, 0.28, 0.27, 0.19, 0.13 and minority 0.29, 0.26, 0.14 × 2, 0.12; Ti2, majority 0.86, 0.24, 0.22, 0.11 × 2 and minority 0.22, 0.21, 0.10 × 2, 0.07; Ti3, majority 0.35, 0.29 × 2, 0.16, 0.12 and minority 0.28, 0.26, 0.14, 0.13, 0.12; Ti4, majority 0.30 × 2, 0.22, 0.16, 0.13 and minority 0.29, 0.28, 0.16, 0.15, 0.13. Other sites are left out.", "The electrons with a U may settle in several states, and this is the lowest that a search found in this cell.", "Its Fermi level lies about 1.0 eV above a gap of about 1.6 eV, with 4 electrons between them for every 42 atoms.", "The crystal comes out as a metal with its U, which suits insulators: a U favours moments, and an order of charges or orbitals that would open a gap can be missed."]}, "run_times": {"relaxation_and_ground_state": ["The learned potential PET-MAD, first guess at the structure, which DFT may not use (42 atoms): 20 s on 4 vCPUs (AMD EPYC).", "r²SCAN+U single point, 24 runs: from 12 s (42 atoms, 64 k-points, light settings) to 2.1 min (42 atoms, 64 k-points, spin-polarised, light settings) on 16 vCPUs (AMD EPYC), summing to 18 min.", "r²SCAN+U single point, 2 runs (42 atoms, 15 k-points, spin-polarised, light settings): 20 to 24 s each on 4 vCPUs (AMD EPYC).", "r²SCAN+U search for the lowest filling of the orbitals, 2 runs (42 atoms, 9 k-points, spin-polarised, light settings): 27 s to 20 min each on 4 vCPUs.", "r²SCAN+U relaxation, 4 runs: from 47 s (42 atoms, 100 k-points, 9 steps) to 4.5 min (84 atoms, 128 k-points, spin-polarised, 6 steps) on 16 vCPUs (AMD EPYC), summing to 9.5 min.", "r²SCAN+U single point with band energies, 3 runs (42 atoms, 256 k-points, spin-polarised): from 65 s (bands at 48 k-points) to 1.9 min (bands at 122 k-points) on 16 vCPUs (AMD EPYC), summing to 4.2 min.", "Together these used 9.8 vCPU-hours."]}}